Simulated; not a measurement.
{"property": "energy of a planar fault", "host": "SiC", "host_structure": "4H", "fault": "single Shockley stacking fault (3,1) on (0 0 0 1)", "condition": "+3% of normal strain", "series": ["The single Shockley stacking fault (3,1) on (0 0 0 1) in 4H-SiC, by normal strain"], "definition": "The energy is the excess over the perfect crystal, for each unit of the fault's area. The fault's numbers are Zhdanov's, counted towards the Si face. The strain lies along the normal, with the plane's lattice held. Every functional's energy is at r²SCAN's constant normal stress, and counts the work done against that, which is most of the strain's effect, so their agreement on it says little.", "method": "r²SCAN, with plane waves and PAW, in a periodic cell of 40 atoms with no vacuum, and one fault in its 52 Å. The stacking defines the structure, so none was searched for. The atoms and the cell relaxed along the normal, keeping the threefold symmetry. The plane waves faded out smoothly about a cutoff of 390 eV, with Gaussian smearing of 0.01 eV, and energies are taken to zero width. It was relaxed on 9×9×1 k-points, and its energy is on 15×15×1. The DFT code's search for lower electronic states ran on each final structure, and included magnetic ones. HSE06, PBEsol and LDA repeated it as single points on r²SCAN's structures, at 390, 390 and 390 eV. The structures were scaled by 1.000 for PBEsol and 0.994 for LDA, which brings the pure host to that functional's own volume. HSE06 took the coarser mesh, and its energies add r²SCAN's change from that to the finer one. TASK gave band edges alone. There is no spin–orbit coupling, and no vibration or temperature. Neighbours are listed out to 2.30 Å, or to 1.22 times the nearest one's distance if that is more.", "known_errors": "Against measured intrinsic, I2 and single Shockley faults in 20 semiconductors, the median error was 10% (6 mJ/m²) in r²SCAN, 11% in HSE06, 18% in PBEsol and 29% in LDA. r²SCAN missed by a factor of 1.7 to 4.6 in ZnO, where it was low, and in GaN, InN, BeO, ZnS and ZnSe, where it was high. Other stackings' energies weren't checked. Cells half as long again moved 14 faults' energies by 1.2 mJ/m² (0.5%) on average, and at most by 9 (2.5%). The effect of strain or of carriers hasn't been checked against measurements.", "fault_energy_mJ_per_m2": {"r2SCAN": 13.0, "HSE06": 12.5, "PBEsol": 15.1, "LDA": 15.6}, "agreement": "The methods agree on the sign. They span 3.1, or 22% of their mean size.", "band_edges": {"about": "These are one-electron levels of the repeated cell, with no exciton. Each shift is from the perfect crystal's edge, aligned by the atoms' potentials midway between faults, and a narrowing over the gap means that the bands overlap. r²SCAN looked for the edges at the crystal's valleys and along lines of the plane's zone, and the other functionals took its best k-points, which are in the cell's first two reciprocal vectors. A share is a level's within 8 Å of a fault's middle, where 30% of the atoms lie. A level that the fault binds weakly or repels depends on the faults' spacing, and on the field that their steps of potential leave between them. A shift away from the gap comes from the repetition, and a lone fault has none. Against 12 measured falls of an exciton's energy at stacking faults, HSE06's narrowing had a median error of 23% (0.03 eV). It was within 15% for six of seven faults in 4H-SiC and 78% too large for the (4,1) fault, and 31 to 52% too small in GaN, ZnO and GaAs. Other boundaries' levels weren't checked. Cells half as long again moved five narrowings by 0.02 eV (14%) on average, and more than doubled 3C-SiC's, which is polar.", "HSE06": {"perfect_gap_eV": 2.943, "narrowing_eV": 0.127, "last_filled_level": {"shift_eV": -0.003, "share_near_a_fault": 0.21, "k_in_the_plane": [0.0, 0.0]}, "first_empty_level": {"shift_eV": -0.13, "share_near_a_fault": 0.88, "k_in_the_plane": [0.5, 0.0]}}, "r2SCAN": {"perfect_gap_eV": 2.407, "narrowing_eV": 0.115, "last_filled_level": {"shift_eV": -0.003, "share_near_a_fault": 0.21, "k_in_the_plane": [0.0, 0.0]}, "first_empty_level": {"shift_eV": -0.118, "share_near_a_fault": 0.87, "k_in_the_plane": [0.5, 0.0]}}, "TASK": {"perfect_gap_eV": 2.753, "narrowing_eV": 0.13, "last_filled_level": {"shift_eV": -0.003, "share_near_a_fault": 0.19, "k_in_the_plane": [0.0, 0.0]}, "first_empty_level": {"shift_eV": -0.134, "share_near_a_fault": 0.88, "k_in_the_plane": [0.5, 0.0]}}, "agreement_on_the_narrowing": "The methods agree on the sign. They span 0.015, or 12% of their mean size."}, "rise_in_an_electron's_potential_energy_across_the_fault_towards_the_cation_face_eV": {"r2SCAN": -0.003, "HSE06": -0.004, "PBEsol": -0.002, "LDA": -0.002}, "at_the_fault_r2SCAN": {"energy_for_each_cell_of_the_plane_meV": 6.6, "area_of_that_cell_ang2": 8.2, "on_the_coarser_mesh_mJ_per_m2": 13.0, "expansion_along_the_normal_ang": 0.001, "layers_by_cubic_or_hexagonal_stacking": "hchchchchcchhchchchc", "nearest_inequivalent_atoms": [{"element": "C", "height_ang": -4.22, "stacking": "hexagonal", "neighbours_ang": "3 Si at 1.893, 1 Si at 1.942", "bader_charge_e": -2.85}, {"element": "Si", "height_ang": -3.57, "stacking": "cubic", "neighbours_ang": "3 C at 1.893, 1 C at 1.936", "bader_charge_e": 2.86}, {"element": "C", "height_ang": -1.63, "stacking": "cubic", "neighbours_ang": "3 Si at 1.894, 1 Si at 1.936", "bader_charge_e": -2.86}, {"element": "Si", "height_ang": -0.97, "stacking": "cubic", "neighbours_ang": "3 C at 1.894, 1 C at 1.936", "bader_charge_e": 2.86}, {"element": "C", "height_ang": 0.96, "stacking": "cubic", "neighbours_ang": "3 Si at 1.895, 1 Si at 1.936", "bader_charge_e": -2.86}, {"element": "Si", "height_ang": 1.62, "stacking": "hexagonal", "neighbours_ang": "3 C at 1.895, 1 C at 1.941", "bader_charge_e": 2.85}, {"element": "C", "height_ang": 3.56, "stacking": "hexagonal", "neighbours_ang": "3 Si at 1.895, 1 Si at 1.941", "bader_charge_e": -2.86}, {"element": "Si", "height_ang": 4.22, "stacking": "hexagonal", "neighbours_ang": "3 C at 1.895, 1 C at 1.941", "bader_charge_e": 2.86}]}, "perfect_crystal_r2SCAN": {"space_group": "P6_3mc (186)", "unstrained_cell_to_which_the_indices_refer": {"a_ang": 3.078, "b_ang": 3.078, "c_ang": 10.076, "alpha": 90.0, "beta": 90.0, "gamma": 120.0}, "bulk_modulus_at_fixed_shape_and_sites_GPa": 227, "unstrained_gap_eV": 2.61, "stress_xx_yy_zz_GPa_tension_positive": [1.2, 1.2, 15.9], "atoms": [{"element": "C", "neighbours_ang": "3 Si at 1.893, 1 Si at 1.942", "bader_charge_e": -2.85}, {"element": "Si", "neighbours_ang": "3 C at 1.893, 1 C at 1.935", "bader_charge_e": 2.86}, {"element": "Si", "neighbours_ang": "3 C at 1.895, 1 C at 1.942", "bader_charge_e": 2.85}]}, "structure_r2SCAN": {"space_group": "R3m (160)", "cell_ang": [[3.078, 0.0, 0.0], [1.539, 2.665, 0.0], [-1.539, -0.888, 51.895]], "atoms_ang": ["Si 0.000 0.000 0.000", "C 0.000 0.000 1.941", "Si 1.539 0.888 2.595", "C 1.539 0.888 4.530", "Si 3.078 1.777 5.189", "C 3.078 1.777 7.131", "Si 1.539 0.888 7.784", "C 1.539 0.888 9.719", "Si 0.000 0.000 10.378", "C 0.000 0.000 12.320", "Si 1.539 0.888 12.974", "C 1.539 0.888 14.909", "Si 3.078 1.777 15.568", "C 3.078 1.777 17.509", "Si 1.539 0.888 18.163", "C 1.539 0.888 20.098", "Si 0.000 0.000 20.757", "C 0.000 0.000 22.699", "Si 1.539 0.888 23.353", "C 1.539 0.888 25.288", "Si 3.078 1.777 25.944", "C 3.078 1.777 27.879", "Si 0.000 0.000 28.538", "C 0.000 0.000 30.479", "Si 3.078 1.777 31.137", "C 3.078 1.777 33.079", "Si 0.000 0.000 33.733", "C 0.000 0.000 35.667", "Si 1.539 0.888 36.327", "C 1.539 0.888 38.268", "Si 0.000 0.000 38.922", "C 0.000 0.000 40.857", "Si 3.078 1.777 41.516", "C 3.078 1.777 43.458", "Si 0.000 0.000 44.111", "C 0.000 0.000 46.046", "Si 1.539 0.888 46.705", "C 1.539 0.888 48.647", "Si 0.000 0.000 49.300", "C 0.000 0.000 51.235"]}, "run_times": ["r²SCAN relaxation of the perfect crystal, in the DFT code (8 atoms): 12 s on 8 vCPUs (AMD EPYC).", "r²SCAN relaxation of a fault, with single points of it and of the perfect crystal, in the DFT code (40 atoms): 92 s on 16 vCPUs (AMD EPYC).", "HSE06 single points on r²SCAN's structures, in the DFT code (40 atoms): 24 s on one H200.", "PBEsol search for the perfect crystal's volume, in the DFT code (8 atoms): 4 s on 8 vCPUs (AMD EPYC).", "PBEsol single points on r²SCAN's structures, in the DFT code (40 atoms): 37 s on 16 vCPUs (AMD EPYC).", "LDA search for the perfect crystal's volume, in the DFT code (8 atoms): 5 s on 8 vCPUs (AMD EPYC).", "LDA single points on r²SCAN's structures, in the DFT code (40 atoms): 37 s on 16 vCPUs (AMD EPYC).", "TASK single points on r²SCAN's structures, in the DFT code (40 atoms): 84 s on 16 vCPUs (AMD EPYC)."]}